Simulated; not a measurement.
{"formula": "BeH2", "space_group": "Ibam", "property": "the elastic constants, and the bulk, shear and Young's moduli", "method": {"name": "small strains, starting from the crystal as relaxed in r²SCAN+rVV10", "program": "our DFT code", "run_in": "r²SCAN+rVV10", "as_run": ["Our DFT code strained the relaxed crystal, in r²SCAN+rVV10."], "by_quantity": ["bulk modulus: r²SCAN+rVV10, Hill's mean"], "in_general": "The cell is strained slightly along each independent direction, its atoms are relaxed, and the elastic constants are read from the stresses, in the ground state's own method and magnetic order. The moduli are Hill's means for a dense polycrystal at 0 K. They say how a perfect crystal gives at first, and nothing of when it yields or breaks. Our DFT code, VASP or ABINIT gives the forces and stresses, and our own scripts fit the constants to them. Outside our DFT code they also relax the atoms, and they correct VASP's stress for its cutoff."}, "notes": ["Our DFT code strained the relaxed crystal, in r²SCAN+rVV10."], "structure": {"cell": {"a": 4.063, "b": 8.906, "c": 7.609}, "sites": [["Be", "4a", 0, 0, 0.25], ["Be", "8j", 0.1233, 0.1682, 0], ["H", "8j", 0.226, 0.813, 0], ["H", "16k", 0.2292, 0.0885, 0.1523]], "relaxed_in": "r²SCAN+rVV10", "starting_structure": "a measured one from the Crystallography Open Database"}, "values": {"bulk_modulus_in_GPa": 29, "shear_modulus_in_GPa": 27, "Young's_modulus_in_GPa": 62}, "notes_on_the_results": {"notes": ["Elastic constants in GPa (atoms relaxed under strains of about 1%, x along a and y in the plane of a and b): C₁₁ = 54.9, C₁₂ = 3.3, C₁₃ = 3.9, C₂₂ = 76.5, C₂₃ = 14.4, C₃₃ = 96.6, C₄₄ = 33.9, C₅₅ = 15.3, C₆₆ = 26.2.", "A polycrystal, by Hill's mean: bulk modulus 29.0 GPa, shear modulus 27.3 GPa, Young's modulus 62.4 GPa, Poisson's ratio 0.14."]}, "run_times": {"this_calculation": ["Our DFT code, r²SCAN+rVV10 relaxation in a fixed cell for the elastic constants, 7 runs (18 atoms, 144 k-points): from 4 s to 8 s (both of those: 4 steps) on 16 vCPUs, summing to 40 s."]}}